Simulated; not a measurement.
{"formula": "ZnC4N2H4I2", "space_group": "P2_1/m", "property": "electric field gradients and quadrupole couplings", "method": {"name": "r²SCAN+rVV10", "program": "dft", "known_error": "In our tests on 74 crystals, 83 quadrupole couplings of various elements lay typically 10% from the measured ones, and within 25% four times in five, though small ones can be far off."}, "notes": ["The gradients are for atoms at rest. Vzz is the tensor's principal value of largest size. A coupling is the size of eQVzz/h, for the isotope's tabulated quadrupole moment Q (Stone, IAEA, INDC(NDS)-0833, 2021). A site's number counts its element's sites in the structure's order.", "Spin–orbit coupling is left out, which can move the gradients at and beside I. In our tests it moved some heavy elements' by next to nothing, and Bi's in Bi₂Se₃ by over half.", "Our tests had no ²H, and no ¹⁴N in a molecule. Where water or a CH₃, NH₃ or NH₄ group turns, a measured coupling is an average, and can be far smaller.", "The remaining notes are on the crystal's structure and ground state.", "The gap in r²SCAN+rVV10 is typically 20 to 30% too narrow, by our tests.", "With spin–orbit coupling a gap in r²SCAN+rVV10 is usually too narrow, so it needn't be nearer the real one than the gap without."], "caution": "Some of these results are doubtful; see the notes after them.", "structure": {"cell": {"a": 6.286, "b": 9.762, "c": 7.397, "beta": 110.07}, "sites": [["Zn", "2e", 0.1392, 0.25, 0.0526], ["C", "4f", 0.3063, 0.029, 0.8572], ["C", "4f", 0.4577, 0.566, 0.8325], ["N", "4f", 0.3498, 0.0947, 0.0244], ["H", "4f", 0.1493, 0.0528, 0.7424], ["H", "4f", 0.4248, 0.618, 0.696], ["I", "2e", 0.1324, 0.25, 0.3921], ["I", "2e", 0.7722, 0.25, 0.7707]], "relaxed_in": "r²SCAN+rVV10", "starting_structure": "a measured one from the Crystallography Open Database"}, "values": {"sites": {"Zn": {"Vzz_1e21_V_per_m2": 2.01, "asymmetry": 0.43, "isotope": "67Zn", "quadrupole_coupling_size_MHz": 5.93, "highest_NQR_line_MHz": 1.72}, "C1": {"Vzz_1e21_V_per_m2": 3.32, "asymmetry": 0.86}, "C2": {"Vzz_1e21_V_per_m2": 3.18, "asymmetry": 0.83}, "N": {"Vzz_1e21_V_per_m2": -6.96, "asymmetry": 0.37, "isotope": "14N", "quadrupole_coupling_size_MHz": 3.44, "highest_NQR_line_MHz": 2.9}, "H1": {"Vzz_1e21_V_per_m2": 2.72, "asymmetry": 0.08, "isotope": "2H", "quadrupole_coupling_size_MHz": 0.188, "highest_NQR_line_MHz": 0.145}, "H2": {"Vzz_1e21_V_per_m2": 2.73, "asymmetry": 0.08, "isotope": "2H", "quadrupole_coupling_size_MHz": 0.188, "highest_NQR_line_MHz": 0.145}, "I1": {"Vzz_1e21_V_per_m2": 37.1, "asymmetry": 0.06, "Vzz_axis": "along c (towards a neighbouring Zn)", "isotope": "127I", "quadrupole_coupling_size_MHz": 618, "highest_NQR_line_MHz": 185}, "I2": {"Vzz_1e21_V_per_m2": 38.7, "asymmetry": 0.03, "Vzz_axis": "towards a neighbouring Zn", "isotope": "127I", "quadrupole_coupling_size_MHz": 643, "highest_NQR_line_MHz": 193}}}, "ground_state": {"method": "r²SCAN+rVV10", "program": "dft", "energy_above_hull_meV_per_atom": 201, "magnetic_order": "none"}, "notes_on_the_results": {"notes": ["By Löwdin's projections, I1's p orbital along the axis of Vzz holds 1.73 electrons, and the two across it 1.95 each on average; I2's p orbital along the axis of Vzz holds 1.72 electrons, and the two across it 1.95 each on average. These counts move charge from anions to cations, so they compare only between sites with like neighbours, and to about 0.03 electron. In our tests such counts followed large changes of a gradient, but not always those of about 10%.", "Where the asymmetry is near 1, Vzz's sign and axis say little."]}, "run_times": {"this_property": ["r²SCAN+rVV10 single point with electric field gradients (26 atoms, 108 k-points): 18 s on 16 vCPUs (AMD EPYC).", "r²SCAN+rVV10 single point (26 atoms, 108 k-points): 20 s on 16 vCPUs (AMD EPYC).", "Together these used 10 vCPU-minutes."]}}